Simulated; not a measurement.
{"step": "CCO* → CO* + C*", "face": "Mo(321)", "about": "Part of a network of reactions for the thermal atomic layer deposition of Mo on itself. The slab was cut from the crystal at rev-vdW-DF2's lattice (a = 3.149 Å), and is 8.2 Å thick, with its lowest 45% of atoms held. It has narrow (110) terraces, between close-packed steps. In rev-vdW-DF2's tests of this slab with Cl, CO and an adatom, a finer k-mesh than the energies' moved an energy of adsorption by up to 0.02 eV (0.9%), a wider cell (where the site was the same) by 0.010 eV (0.5%), and more held layers by 0.007 eV (0.4%), where the percentages are of those energies' mean size.", "method": "Plane-wave PAW DFT in our DFT code. rev-vdW-DF2 made the structures and vibrations, from starts that learned potentials proposed, and r²SCAN+rVV10, optB88-vdW and RPBE are single points on those structures. optB88-vdW is close kin to rev-vdW-DF2, so their agreement shows little, and RPBE has no dispersion, so it binds large fragments too weakly. A star marks what is adsorbed. Each fragment is alone in its cell on a clean face, where a film that grows is crowded and rough. Energies are electronic, with no zero-point energy unless they say so. The slab is Mo66, with its lowest 30 atoms held, in a cell of 1.11 nm² by 22.5 Å, with a dipole correction. Its k-mesh is 2×2 shifted for structures and 3×3 for energies, which are extrapolated from a Gaussian smearing of 0.2 eV. Each energy had a search for lower electronic states. rev-vdW-DF2's also tested for a magnet, and the other methods have spin only where it found one. Wavenumbers are with the slab held still, so by the reduced mass the stretch of a bond to one of its atoms is too low, by up to about half where that atom is much the lighter. Reactants and products are each at their lowest found, and apart, from runs that aren't among those timed here. Atoms count as bonded within 1.22 times the sum of their covalent radii plus 0.1 Å, and hollows of different stacking aren't told apart.", "search": "The learned potential PET-MAD began 18 scans and 40 guesses with the bonds half made, and refined the lowest, which it also tried at 24 other places. Another learned potential climbed from 32 copies of the lowest tops. DFT tried 2 of the lowest paths, and a lower one may exist. Moves between sites and conformers are taken to be faster than the step. One calculator jumped between all these structures, which is the likely cause of any warning on its trajectory's energy.", "known_errors": ["Against 15 barriers of small molecules on Ru, Rh, Ir and NiAl, derived from measurements (three are those of functionals that match molecular beams, one of them RPBE), the mean absolute error was 0.41 eV (46% of the mean size) in rev-vdW-DF2, 0.50 (55%) in r²SCAN+rVV10, 0.35 (39%) in optB88-vdW and 0.16 (18%) in RPBE. On average rev-vdW-DF2 put the 7 from the gas 0.56 eV (77%) too low, the 5 splittings on the surface 0.29 eV (31%) too low and the 3 recombinations 0.28 eV (22%) too high. In rev-vdW-DF2, 29 differences between them of over 0.2 eV (0.87 on average) were 58% off, and 86% had the right sign. So rev-vdW-DF2 missed our pass mark (0.2 eV and 25%, with differences under 50% off and 85% right in sign). RPBE met it. Trends between faces are barely tested. No measured case had a halogen, a precursor or a large ligand, or was on Mo or a silicide.", "No measured case had B, Si, P, a bare cluster or a C–C scission, and the error in an energy of formation grows with each atom.", "A random 162 steps were searched again on PET-MAD alone, about three times as hard and from another seed. In rev-vdW-DF2 its top was over 0.1 eV lower (about 14% of a typical barrier) in 24, and that much higher in 11. Only 10 of the lower ones were converged saddles that lead to the products, and those were at most 0.5 eV lower.", "As a test of the program alone, VASP made r²SCAN+rVV10 single points on the same structures for 1099 steps of smaller fragments without spin. Its barriers differed from our DFT code's by a mean 0.004 eV (0.6% of their mean size), and by at most 0.03."], "outcome": "The top is a saddle that was converged on DFT's forces, with a negative curvature along its mode. DFT relaxations from its two sides gave the structures before and after it. Those could stop at 0.05 eV/Å, so either may be a shelf and no true minimum.", "top_above_the_reactants_eV": {"rev-vdW-DF2": 0.85, "r²SCAN+rVV10": 0.98, "optB88-vdW": 0.85, "RPBE": 0.85, "range": "0.13 eV, 15% of their mean size (0.13 eV without RPBE)"}, "reaction_energy_eV": {"rev-vdW-DF2": 0.04, "r²SCAN+rVV10": 0.06, "optB88-vdW": 0.04, "RPBE": 0.0, "range": "0.06 eV, of values near zero (0.02 eV without RPBE)", "signs": "too near zero to tell"}, "rates": {"about": "By transition-state theory, at kT/h over the highest in free energy of the top and the two sides, with no tunnelling, diffusion or count of equivalent paths. Where two fragments meet, a constant is per site, and is to be multiplied by both coverages. The adsorbate's atoms vibrate harmonically on a rigid slab, with imaginary modes and those under 50 cm⁻¹ raised to that, which understates the entropy of what is loosely bound.", "°C": [200, 300, 400], "forward": {"rev-vdW-DF2_zero_point_change_to_the_top_eV": -0.05, "rev-vdW-DF2_prefactor_over_the_top_at_300_°C_per_s": "7.3e+12", "log10_rate_constant_per_s": {"rev-vdW-DF2": [4.3, 5.8, 6.9], "r²SCAN+rVV10": [2.9, 4.7, 6.0], "optB88-vdW": [4.3, 5.8, 6.9], "RPBE": [4.3, 5.8, 6.9], "range": [1.4, 1.1, 0.9], "range_without_RPBE": [1.4, 1.1, 0.9]}}, "backward": {"rev-vdW-DF2_zero_point_change_to_the_top_eV": 0.0, "rev-vdW-DF2_prefactor_over_the_top_at_300_°C_per_s": "2.3e+12", "log10_rate_constant_per_s": {"rev-vdW-DF2": [3.7, 5.2, 6.3], "r²SCAN+rVV10": [2.5, 4.3, 5.5], "optB88-vdW": [3.7, 5.2, 6.3], "RPBE": [3.4, 5.0, 6.1], "range": [1.2, 0.9, 0.8], "range_without_RPBE": [1.2, 0.9, 0.8]}}}, "in_rev-vdW-DF2": {"apart": {"CCO*": "C to 3 Mo (×2); O to 2 Mo", "C*": "C to 4 Mo", "CO*": "C to 4 Mo; O to 1 Mo"}, "along_the_path": {"before": {"eV_against_the_top_on_the_structures_mesh": -0.6, "parting_C1–C2_Å": 1.45, "bonded": "C to 4 Mo; C to 3 Mo; O to 1 Mo"}, "top": {"eV_against_the_top_on_the_structures_mesh": 0.0, "parting_C1–C2_Å": 1.98, "bonded": "C to 4 Mo; C to 3 Mo; O to 1 Mo"}, "after": {"eV_against_the_top_on_the_structures_mesh": -0.65, "parting_C1–C2_Å": 3.18, "bonded": "C to 4 Mo (×2); O to 1 Mo"}}, "at_the_top": {"bonds_to_the_slab_Å": {"C1–Mo(s)": [2.11, 2.12, 2.14, 2.19], "C2–Mo(s)": [2.11, 2.24, 2.61], "O3–Mo(s)": [2.13]}, "own_bonds_Å": {"C2–O3": 1.28}, "bader_charge_e": -1.9, "bader_charges_e": {"C1": -1.06, "C2": 0.29, "O3": -1.13}, "work_function_eV": {"clean": 4.45, "with_it": 4.66}, "d_band_centre_of_the_bonded_atoms_when_clean_eV": -0.2, "largest_move_of_a_slab_atom_Å": 0.24, "wavenumbers_cm-1": "370i 228 262 316 376 428 489 551 1250", "structure_Å": "C1 0.00 0.00 0.05; C2 -1.13 1.56 0.52; O3 -1.94 1.16 1.42; Mo(s) -1.28 0.74 -1.56; Mo(s) 0.83 -1.19 -1.52; Mo(s) 1.59 1.22 -0.62; Mo(s) -1.14 -1.79 0.02; Mo(s) -0.38 3.18 -0.60; Mo(s) -3.29 0.14 0.12"}}, "run_times": ["a search for a fragment's poses with the learned potential PET-MAD (69 atoms): 421 s on 16 vCPUs (Intel Xeon).", "a search for a step's saddles with the learned potential PET-MAD (69 atoms): 259 s on 16 vCPUs (AMD EPYC).", "rev-vdW-DF2 search for a saddle and its ends in our DFT code, with the learned potential PET-MAD choosing the steps (69 atoms): 632 s on 16 vCPUs (AMD EPYC).", "rev-vdW-DF2 relaxation of a slab in our DFT code (66 atoms): 29 s on 16 vCPUs (AMD EPYC).", "rev-vdW-DF2 single point on a slab in our DFT code, with a search for lower electronic states, 3 runs (66 to 69 atoms): 15 to 627 s each on 16 vCPUs (AMD EPYC, Intel Xeon).", "r²SCAN+rVV10 single point on a slab in our DFT code, with a search for lower electronic states, 2 runs (66 to 69 atoms): 109 to 197 s each on 16 vCPUs (AMD EPYC, Intel Xeon).", "optB88-vdW single point on a slab in our DFT code, with a search for lower electronic states, 2 runs (66 to 69 atoms): 31 to 51 s each on 16 vCPUs (AMD EPYC).", "RPBE single point on a slab in our DFT code, with a search for lower electronic states, 2 runs (66 to 69 atoms): 29 to 38 s each on 16 vCPUs (AMD EPYC).", "searches for saddles and their ends with a learned potential, and not DFT (69 atoms): 30 s on one shared H100.", "rev-vdW-DF2 force constants of an adsorbate by finite differences in our DFT code (69 atoms): 602 s on 16 vCPUs (Intel Xeon)."]}